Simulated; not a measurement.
{"formula": "CaFePuO6", "space_group": "P-31c", "property": "effective masses", "method": {"name": "r²SCAN+U without spin–orbit coupling or phonons, as the bare bands' conductivity masses, averaged over each edge's carriers at 300 K", "program": "The DFT code and BoltzTraP2 26.3.1"}, "notes": ["A carrier's mass is the harmonic mean over directions.", "The distance to the next band is the least at one k-point, among the states within 0.1 eV of the edge.", "A density-of-states mass is that of one band with both spins which would hold as many carriers.", "The moments are held in their order, which a real crystal may have lost at 300 K. Another order, even of nearly the same energy, can halve or double a heavy mass.", "These masses can depend strongly on the U, and with the same U two codes differed by a quarter in one of our tests. Real carriers in such a crystal may hop as small polarons, which are left out.", "In reality an actinide's 5f bands are much changed by spin–orbit coupling and by correlation, which are left out, so the figures for any edge that is made of them are only a rough guide.", "Coordinates of k are in the reciprocal axes of the conventional cell.", "The remaining notes are on the crystal's structure and ground state.", "A partly filled 5f shell has several states in r²SCAN, and a calculation can end in one that is up to 0.1 eV per atom above the lowest, with another gap and another ranking of the magnetic orders.", "r²SCAN puts the filled 5f levels of plutonium too high and the empty ones too low, so the real gap may be much wider than r²SCAN's, as it was by 1.5 to 2 eV in our tests of three dioxides.", "With spin–orbit coupling a gap in r²SCAN+U is usually too narrow, so it needn't be nearer the real one than the gap without.", "r²SCAN+U can choose the wrong magnetic order, or give one to a crystal that really has none."], "caution": "Some of these results are doubtful; see the notes after them.", "structure": {"cell": {"a": 5.302, "c": 9.964}, "sites": [["Ca", "2b", 0, 0, 0], ["Fe", "2c", "1/3", "2/3", 0.25], ["Pu", "2d", "2/3", "1/3", 0.25], ["O", "12i", 0.0039, 0.3632, 0.6417]], "relaxed_in": "r²SCAN+U (U = 2.5 eV on Fe)", "starting_structure": "a calculated one from the Alexandria database"}, "values": {"electron_mass_mₑ": 12, "electron_masses_by_direction_mₑ": {"in the ab plane": 8.6, "along c": 39}, "electron_density_of_states_mass_mₑ": 5.5, "effective_density_of_conduction_states_at_300_K_per_cm3": 3.3e+20, "conduction_bottom_at": "Γ", "distance_to_the_next_conduction_band_of_its_spin_eV": 0.0, "distance_to_the_conduction_bottom_of_the_other_spin_eV": 0.17, "hole_mass_mₑ": 8.7, "hole_masses_by_direction_mₑ": {"in the ab plane": 7.2, "along c": 15}, "hole_density_of_states_mass_mₑ": 9.9, "effective_density_of_valence_states_at_300_K_per_cm3": 7.8e+20, "valence_top_at": "near k = (0.65, −0.31, 0.07)", "distance_to_the_next_valence_band_of_its_spin_eV": 0.0, "distance_to_the_valence_top_of_the_other_spin_eV": 0.29}, "ground_state": {"method": "r²SCAN+U", "program": "dft", "energy_above_hull_meV_per_atom": 54, "magnetic_order": "ferromagnetic", "kind_of_order_is_decided_in_this_method": false}, "notes_on_the_results": {"notes": ["The gap of these bands, 1.57 eV, is well under HSE06's, 2.70, so their edges may be other states than the real ones, or have other shapes.", "The remaining notes are on the crystal's structure and ground state.", "The ground state's moments on plutonium are the spins alone, without the orbital moments that spin–orbit coupling brings. The real moments on plutonium, and their order, may be quite different, or they may vanish.", "The magnetic order is undecided, since the lowest states are too close to rank with confidence."], "on_the_method": {"known_error": "We have no test on magnets or on bands as narrow as its electrons' and holes', whose masses depend strongly on the functional and the U, and whose real carriers often hop as small polarons."}}, "run_times": {"this_property": ["r²SCAN+U single point with band energies, 5 runs (18 atoms, 196 k-points, spin-polarised): from 16 s (bands at 1 k-point) to 61 s (bands at 320 k-points) on 16 vCPUs (AMD EPYC), summing to 3.2 min.", "BoltzTraP2, band interpolation and Boltzmann transport (18 atoms, 20 bands, 124 irreducible k-points): 10 s on 4 vCPUs (Intel Xeon).", "Together these used 51 vCPU-minutes."]}}